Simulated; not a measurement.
{"formula": "(SBr3)(AsF6)", "space_group": "P2_1/c", "property": "orbital make-up of the electronic states", "method": {"name": "r²SCAN+rVV10, with Löwdin's projections of the states", "program": "our DFT code", "known_error": "In our tests on 61 crystals, our DFT code and VASP agreed within 0.05 eV on a centre and 1 point on a share nine times in ten, but another choice of orbitals often changes a share by 10 to 60% of itself, and typically moves a centre by 0.1 eV, or by 0.3 for an early metal's d and 0.7 for a metal's p."}, "notes": ["Our DFT code projects the states on free atoms' orbitals, made orthogonal by Löwdin's method, and our own script averages over energy, so counts and shares are approximate.", "A shell's centre is the mean energy of the middle 80% of its filled states, over all its element's atoms, and its marks are the means around their 10% and 90% points. Its count includes its share of the bonds, so a formally empty shell has one too.", "What a shell has below the lowest energy that is counted, as in the 2s bands of N, O and F, is left out, so its count can be short.", "Energies are from the valence-band top, and states are counted down to −12 eV, or −17 for As 4s. A shell may have gaps between its marks, so its centre is a mean and needn't be a level. Weight in a distant band can pull a mark far out, and the centre too.", "The shares of the highest filled and the lowest empty state are means over any states that are degenerate with them. Those within 0.3 eV can differ, since a flatter band nearby can outweigh that state.", "The rest of the states lies in shells that aren't named, such as most elements' outer s, or in no orbital, as between the atoms.", "These states are calculated without spin–orbit coupling, which would split Br 4p.", "The remaining notes are on the crystal's structure and ground state.", "In a crystal of molecules, the gap in r²SCAN+rVV10 was typically 35 to 45% narrower than by G₀W₀ in our tests."], "values": {"filled_shells": {"As 4s": {"electrons_per_atom": 0.6, "centre_eV": -9.79, "lower_mark_eV": -9.8, "upper_mark_eV": -9.7}, "As 4p": {"electrons_per_atom": 0.9, "centre_eV": -6.02, "lower_mark_eV": -6.2, "upper_mark_eV": -5.0}, "S 3p": {"electrons_per_atom": 3.0, "centre_eV": -4.6, "lower_mark_eV": -5.6, "upper_mark_eV": -1.9}, "Br 4p": {"electrons_per_atom": 4.8, "centre_eV": -1.45, "lower_mark_eV": -5.2, "upper_mark_eV": -0.2}, "F 2p": {"electrons_per_atom": 5.6, "centre_eV": -3.19, "lower_mark_eV": -6.2, "upper_mark_eV": -1.7}}, "shares_within_0.3_eV_of_the_valence_band_top_percent": {"Br 4p": 88, "S 3p": 5, "F 2p": 4, "the rest": 3}, "shares_within_0.3_eV_of_the_conduction_band_bottom_percent": {"Br 4p": 57, "S 3p": 26, "F 2p": 2, "As 4s": 1, "the rest": 14}, "shares_of_the_highest_filled_state_percent": {"Br 4p": 82, "S 3p": 8, "F 2p": 4, "the rest": 5}, "shares_of_the_lowest_empty_state_percent": {"Br 4p": 56, "S 3p": 26, "F 2p": 2, "As 4s": 1, "As 4p": 1, "the rest": 14}}, "structure": {"cell": {"a": 7.759, "b": 9.157, "c": 11.95, "beta": 98.91}, "sites": [["As", "4e", 0.204, 0.2293, 0.0656], ["S", "4e", 0.1968, 0.6984, 0.7094], ["Br", "4e", 0.2027, 0.586, 0.2834], ["Br", "4e", 0.2665, 0.5532, 0.8525], ["Br", "4e", 0.4244, 0.6979, 0.6237], ["F", "4e", -0.0019, 0.2128, 0.5035], ["F", "4e", 0.1256, 0.0546, 0.0825], ["F", "4e", 0.1574, 0.2218, 0.6981], ["F", "4e", 0.2482, 0.1807, 0.9309], ["F", "4e", 0.2871, 0.0961, 0.5478], ["F", "4e", 0.4119, 0.1733, 0.1242]], "relaxed_in": "r²SCAN+rVV10", "starting_structure": "a calculated one from the Materials Project"}, "ground_state": {"method": "r²SCAN+rVV10", "program": "our DFT code", "energy_above_hull_meV_per_atom": 0, "magnetic_order": "none"}, "run_times": {"this_property": ["Our DFT code, r²SCAN+rVV10 single point with density of states (44 atoms, 36 k-points, 240-point k-mesh for the density of states): 4.0 min on 16 vCPUs (Intel Xeon)."]}}